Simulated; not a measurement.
{"series": "Ce on Ge in rutile GeO₂", "what_changes": "the dopant's concentration, and with it the shape of its ordered array", "about": "These values are gathered from the members' own records, and the series may have further members that aren't given here. A pair of members is compared in the methods that have both. The methods disagree on it if two put it in opposite orders, each by more than any stated margin, and it's otherwise too close to tell if one is within that margin. Signs are counted likewise. A percentage is null where the mean size is within the margin. Agreement between methods doesn't show that they're right.", "quantities": [{"quantity": "free electrons for each dopant, with holes negative", "methods_and_checks": ["Plane-wave PAW calculations in VASP 6.6.1 (our patched build) of ordered supercells with the undoped lattice, on r²SCAN's structures (with rVV10 in a layered host), with no spin–orbit coupling. Our own script unfolds their bands onto the host's."], "members": [{"member": "2.08% of the Ge sites (7.5×10²⁰ cm⁻³)", "note": "Another site or form lies close, and the other methods might prefer it. In TASK and LAK other states lie between the host's edges, so the cell's own gap is narrower.", "r²SCAN": 0.0, "TASK": 0.0, "LAK": 0.0}, {"member": "4.17% of the Ge sites (1.5×10²¹ cm⁻³)", "note": "Another site or form lies close, and the other methods might prefer it. In r²SCAN, TASK and LAK other states lie between the host's edges, so the cell's own gap is narrower.", "HSE06": 0.0, "r²SCAN": 0.0, "TASK": 0.0, "LAK": 0.0}, {"member": "6.25% of the Ge sites (2.2×10²¹ cm⁻³)", "note": "Another site or form lies close, and the other methods might prefer it. In r²SCAN, TASK and LAK other states lie between the host's edges, so the cell's own gap is narrower.", "HSE06": 0.0, "r²SCAN": 0.0, "TASK": 0.0, "LAK": 0.0}], "agreement": {"margin": 0.15, "all methods": {"on_each_member's_sign": {"agree": 0, "disagree": 0, "too_close_to_tell": 3}, "on_each_pair's_order": {"agree": 0, "disagree": 0, "too_close_to_tell": 3}}, "TASK against r²SCAN": {"on_each_member's_sign": {"agree": 0, "disagree": 0, "too_close_to_tell": 3}, "on_each_pair's_order": {"agree": 0, "disagree": 0, "too_close_to_tell": 3}, "mean_difference": 0.0, "mean_absolute_difference_as_percent_of_the_mean_size": null, "mean_absolute_difference_in_changes_between_members_as_percent_of_their_mean_size": null}, "LAK against r²SCAN": {"on_each_member's_sign": {"agree": 0, "disagree": 0, "too_close_to_tell": 3}, "on_each_pair's_order": {"agree": 0, "disagree": 0, "too_close_to_tell": 3}, "mean_difference": 0.0, "mean_absolute_difference_as_percent_of_the_mean_size": null, "mean_absolute_difference_in_changes_between_members_as_percent_of_their_mean_size": null}, "HSE06 against r²SCAN": {"on_each_member's_sign": {"agree": 0, "disagree": 0, "too_close_to_tell": 2}, "on_each_pair's_order": {"agree": 0, "disagree": 0, "too_close_to_tell": 1}, "mean_difference": 0.0, "mean_absolute_difference_as_percent_of_the_mean_size": null, "mean_absolute_difference_in_changes_between_members_as_percent_of_their_mean_size": null}}}, {"quantity": "the gap between the cell's own filled and empty bands, at the undoped lattice, in eV", "methods_and_checks": ["Plane-wave PAW calculations in VASP 6.6.1 (our patched build) of ordered supercells with the undoped lattice, on r²SCAN's structures (with rVV10 in a layered host), with no spin–orbit coupling. Our own script unfolds their bands onto the host's. It's over the k-points that were run, and counts the dopant's own bands. It's negative where they overlap, and isn't given where the carriers are clearly free or a band is partly filled."], "members": [{"member": "2.08% of the Ge sites (7.5×10²⁰ cm⁻³)", "note": "Another site or form lies close, and the other methods might prefer it. In TASK and LAK other states lie between the host's edges, so the cell's own gap is narrower.", "r²SCAN": 2.552, "TASK": 2.845, "LAK": 2.659}, {"member": "4.17% of the Ge sites (1.5×10²¹ cm⁻³)", "note": "Another site or form lies close, and the other methods might prefer it. In r²SCAN, TASK and LAK other states lie between the host's edges, so the cell's own gap is narrower.", "HSE06": 3.981, "r²SCAN": 2.571, "TASK": 2.866, "LAK": 2.678}, {"member": "6.25% of the Ge sites (2.2×10²¹ cm⁻³)", "note": "Another site or form lies close, and the other methods might prefer it. In r²SCAN, TASK and LAK other states lie between the host's edges, so the cell's own gap is narrower.", "HSE06": 4.071, "r²SCAN": 2.677, "TASK": 2.98, "LAK": 2.789}], "agreement": {"margin": 0.01, "all methods": {"on_each_member's_sign": {"agree": 3, "disagree": 0}, "on_each_pair's_order": {"agree": 3, "disagree": 0}}, "TASK against r²SCAN": {"on_each_member's_sign": {"agree": 3, "disagree": 0}, "on_each_pair's_order": {"agree": 3, "disagree": 0}, "mean_difference": 0.297, "mean_absolute_difference_as_percent_of_the_mean_size": 11.4, "mean_absolute_difference_in_changes_between_members_as_percent_of_their_mean_size": 8.0}, "LAK against r²SCAN": {"on_each_member's_sign": {"agree": 3, "disagree": 0}, "on_each_pair's_order": {"agree": 3, "disagree": 0}, "mean_difference": 0.109, "mean_absolute_difference_as_percent_of_the_mean_size": 4.2, "mean_absolute_difference_in_changes_between_members_as_percent_of_their_mean_size": 4.0}, "HSE06 against r²SCAN": {"on_each_member's_sign": {"agree": 2, "disagree": 0}, "on_each_pair's_order": {"agree": 1, "disagree": 0}, "mean_difference": 1.4, "mean_absolute_difference_as_percent_of_the_mean_size": 53.4, "mean_absolute_difference_in_changes_between_members_as_percent_of_their_mean_size": 15.1}}}, {"quantity": "the change in the gap between the host's band edges, at the undoped lattice, in eV", "methods_and_checks": ["Plane-wave PAW calculations in VASP 6.6.1 (our patched build) of ordered supercells with the undoped lattice, on r²SCAN's structures (with rVV10 in a layered host), with no spin–orbit coupling. Our own script unfolds their bands onto the host's. None of these functionals has the carriers' dynamical screening, which narrows a real doped crystal's gap, and only the hybrid has part of their exchange. The gap's narrowing by carriers missed our check: for Si in β-Ga₂O₃ and Zn in GaAs, HSE06 gave only about 12% of that inferred from measurements, and the meta-GGAs about 5%. For 11 isovalent dopants in tetrahedral hosts and In₂O₃, HSE06's change of gap, with the lattice free, always had the measured sign, and a median error of 0.02 eV, or 18% (15 to 34% in the meta-GGAs). It missed our check on the differences between one host's dopants. The array's shape matters. For 147 dopants in two shapes of cell, scaled to one concentration, r²SCAN's change of gap differed by a median of 0.012 eV (28% of it), and for one in ten by over 0.04 eV, or more than its own size. The edges are the host's own, at Γ and at Γ, and each is the mean of any states that the dopant splits, at one k-point of the cell. Its own states, a split-off one or another valley may lie further into the gap."], "members": [{"member": "2.08% of the Ge sites (7.5×10²⁰ cm⁻³)", "note": "Another site or form lies close, and the other methods might prefer it. In TASK and LAK other states lie between the host's edges, so the cell's own gap is narrower.", "r²SCAN": 0.128, "TASK": 0.128, "LAK": 0.13}, {"member": "4.17% of the Ge sites (1.5×10²¹ cm⁻³)", "note": "Another site or form lies close, and the other methods might prefer it. In r²SCAN, TASK and LAK other states lie between the host's edges, so the cell's own gap is narrower.", "HSE06": 0.26, "r²SCAN": 0.265, "TASK": 0.258, "LAK": 0.268}, {"member": "6.25% of the Ge sites (2.2×10²¹ cm⁻³)", "note": "Another site or form lies close, and the other methods might prefer it. In r²SCAN, TASK and LAK other states lie between the host's edges, so the cell's own gap is narrower.", "HSE06": 0.352, "r²SCAN": 0.361, "TASK": 0.358, "LAK": 0.367}], "agreement": {"margin": 0.01, "all methods": {"on_each_member's_sign": {"agree": 3, "disagree": 0}, "on_each_pair's_order": {"agree": 3, "disagree": 0}}, "TASK against r²SCAN": {"on_each_member's_sign": {"agree": 3, "disagree": 0}, "on_each_pair's_order": {"agree": 3, "disagree": 0}, "mean_difference": -0.00333, "mean_absolute_difference_as_percent_of_the_mean_size": 1.3, "mean_absolute_difference_in_changes_between_members_as_percent_of_their_mean_size": 3.0}, "LAK against r²SCAN": {"on_each_member's_sign": {"agree": 3, "disagree": 0}, "on_each_pair's_order": {"agree": 3, "disagree": 0}, "mean_difference": 0.00367, "mean_absolute_difference_as_percent_of_the_mean_size": 1.5, "mean_absolute_difference_in_changes_between_members_as_percent_of_their_mean_size": 1.7}, "HSE06 against r²SCAN": {"on_each_member's_sign": {"agree": 2, "disagree": 0}, "on_each_pair's_order": {"agree": 1, "disagree": 0}, "mean_difference": -0.007, "mean_absolute_difference_as_percent_of_the_mean_size": 2.2, "mean_absolute_difference_in_changes_between_members_as_percent_of_their_mean_size": 4.2}}}, {"quantity": "the change in the gap once the lattice is free, in eV", "methods_and_checks": ["Plane-wave PAW calculations in VASP 6.6.1 (our patched build) of ordered supercells with the undoped lattice, on r²SCAN's structures (with rVV10 in a layered host), with no spin–orbit coupling. Our own script unfolds their bands onto the host's. None of these functionals has the carriers' dynamical screening, which narrows a real doped crystal's gap, and only the hybrid has part of their exchange. The gap's narrowing by carriers missed our check: for Si in β-Ga₂O₃ and Zn in GaAs, HSE06 gave only about 12% of that inferred from measurements, and the meta-GGAs about 5%. For 11 isovalent dopants in tetrahedral hosts and In₂O₃, HSE06's change of gap, with the lattice free, always had the measured sign, and a median error of 0.02 eV, or 18% (15 to 34% in the meta-GGAs). It missed our check on the differences between one host's dopants. The array's shape matters. For 147 dopants in two shapes of cell, scaled to one concentration, r²SCAN's change of gap differed by a median of 0.012 eV (28% of it), and for one in ten by over 0.04 eV, or more than its own size. The edges are the host's own, at Γ and at Γ, and each is the mean of any states that the dopant splits, at one k-point of the cell. Its own states, a split-off one or another valley may lie further into the gap. To that is added the undoped host's change of gap, in r²SCAN, under the strain that would free the doped cell."], "members": [{"member": "2.08% of the Ge sites (7.5×10²⁰ cm⁻³)", "note": "Another site or form lies close, and the other methods might prefer it. In TASK and LAK other states lie between the host's edges, so the cell's own gap is narrower.", "r²SCAN": -0.066, "TASK": -0.066, "LAK": -0.064}, {"member": "4.17% of the Ge sites (1.5×10²¹ cm⁻³)", "note": "Another site or form lies close, and the other methods might prefer it. In r²SCAN, TASK and LAK other states lie between the host's edges, so the cell's own gap is narrower.", "HSE06": -0.133, "r²SCAN": -0.128, "TASK": -0.135, "LAK": -0.126}, {"member": "6.25% of the Ge sites (2.2×10²¹ cm⁻³)", "note": "Another site or form lies close, and the other methods might prefer it. In r²SCAN, TASK and LAK other states lie between the host's edges, so the cell's own gap is narrower.", "HSE06": -0.239, "r²SCAN": -0.23, "TASK": -0.233, "LAK": -0.224}], "agreement": {"margin": 0.01, "all methods": {"on_each_member's_sign": {"agree": 3, "disagree": 0}, "on_each_pair's_order": {"agree": 3, "disagree": 0}}, "TASK against r²SCAN": {"on_each_member's_sign": {"agree": 3, "disagree": 0}, "on_each_pair's_order": {"agree": 3, "disagree": 0}, "mean_difference": -0.00333, "mean_absolute_difference_as_percent_of_the_mean_size": 2.4, "mean_absolute_difference_in_changes_between_members_as_percent_of_their_mean_size": 4.3}, "LAK against r²SCAN": {"on_each_member's_sign": {"agree": 3, "disagree": 0}, "on_each_pair's_order": {"agree": 3, "disagree": 0}, "mean_difference": 0.00333, "mean_absolute_difference_as_percent_of_the_mean_size": 2.4, "mean_absolute_difference_in_changes_between_members_as_percent_of_their_mean_size": 2.4}, "HSE06 against r²SCAN": {"on_each_member's_sign": {"agree": 2, "disagree": 0}, "on_each_pair's_order": {"agree": 1, "disagree": 0}, "mean_difference": -0.007, "mean_absolute_difference_as_percent_of_the_mean_size": 3.9, "mean_absolute_difference_in_changes_between_members_as_percent_of_their_mean_size": 3.9}}}, {"quantity": "the lattice's mean linear strain over the dopants' density, in Å³", "methods_and_checks": ["r²SCAN in VASP 6.6.1 (our patched build): the stress of an ordered supercell, relaxed at the undoped lattice, over the host's stiffness. Against measured lattices, for 17 dopants in Si, Ge, diamond, GaAs, GaSb and two oxides, the median error in the strain over the dopants' density was 0.25 Å³, or 9%, with every sign right, which passed our check. In those oxides, Nb's in SrTiO₃ was 1% too large, and Sn's in In₂O₃ 37% too small. It has no layered host."], "members": [{"member": "2.08% of the Ge sites (7.5×10²⁰ cm⁻³)", "note": "Another site or form lies close, and the other methods might prefer it. In TASK and LAK other states lie between the host's edges, so the cell's own gap is narrower.", "r²SCAN": 6.11}, {"member": "4.17% of the Ge sites (1.5×10²¹ cm⁻³)", "note": "Another site or form lies close, and the other methods might prefer it. In r²SCAN, TASK and LAK other states lie between the host's edges, so the cell's own gap is narrower.", "r²SCAN": 6.22}, {"member": "6.25% of the Ge sites (2.2×10²¹ cm⁻³)", "note": "Another site or form lies close, and the other methods might prefer it. In r²SCAN, TASK and LAK other states lie between the host's edges, so the cell's own gap is narrower.", "r²SCAN": 6.24}]}]}